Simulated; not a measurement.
{"series": "recombinative desorption, as the site changes (reaction: Br* + H* → HBr(g); crystal: Si; face: (001)-2×1; cover of the other sites: none)", "what_changes": "the site", "about": "These values are gathered from the members' own records, and the series may have further members that aren't given here. A pair of members is compared in the methods that have both. The methods disagree on it if two put it in opposite orders, each by more than any stated margin, and it's otherwise too close to tell if one is within that margin. Signs are counted likewise. A percentage is null where the mean size is within the margin. Agreement between methods doesn't show that they're right.", "quantities": [{"quantity": "the largest rise on the whole way from the reactants to the products, any desorption included, in eV", "methods_and_checks": ["Plane-wave PAW DFT on slabs in the DFT code, with no zero-point terms. A learned potential proposed the structures, r²SCAN+rVV10 converged them, and any other method is a single point on those. This sort of step missed our check against measurements. Against 6 measured barriers to the desorption of H₂ from Si, Ge and diamond, and of HCl and HBr from Ge, with zero-point terms added and the lowest of our mechanisms for each, r²SCAN+rVV10 was off by 0.33 eV on average (15% of their mean size), and too high in 4. On the same structures the error was 0.34 eV (15%) in HSE06-D3(BJ), 0.43 eV (19%) in rev-vdW-DF2, 0.49 eV (21%) in RPBE. Of 8 differences over 0.3 eV between those cases, r²SCAN+rVV10 had the right sign in 8, and was off by 0.63 eV (39%) on average. Most of the references rest on desorption peaks with an assumed prefactor, and are uncertain by about 15%. The largest misses, on diamond, are each for one mechanism. RPBE has no dispersion term, so can put a state that dispersion binds, as it does a large adsorbed molecule, far too high. The methods' agreement is therefore also counted without it."], "members": [{"member": "at facing atoms of two dimer rows (Si–Br and Si–H)", "note": "No saddle was found. Its own record lists a doubt.", "r²SCAN+rVV10": 2.82, "HSE06-D3(BJ)": 2.72, "rev-vdW-DF2": 2.35, "RPBE": 1.99}, {"member": "at neighbouring atoms of two dimers in one row (Si–Br and Si–H)", "note": "No saddle was found.", "r²SCAN+rVV10": 2.86, "HSE06-D3(BJ)": 2.78, "rev-vdW-DF2": 2.41, "RPBE": 2.07}, {"member": "at the two atoms of one dimer (Si–Br and Si–H)", "note": "No saddle was found. Its own record lists a doubt.", "r²SCAN+rVV10": 3.0, "HSE06-D3(BJ)": 2.97, "rev-vdW-DF2": 2.73, "RPBE": 2.36}], "agreement": {"margin": 0.03, "all methods but RPBE": {"on_each_member's_sign": {"agree": 3, "disagree": 0}, "on_each_pair's_order": {"agree": 3, "disagree": 0}}, "all methods": {"on_each_member's_sign": {"agree": 3, "disagree": 0}, "on_each_pair's_order": {"agree": 3, "disagree": 0}}, "HSE06-D3(BJ) against r²SCAN+rVV10": {"on_each_member's_sign": {"agree": 3, "disagree": 0}, "on_each_pair's_order": {"agree": 3, "disagree": 0}, "mean_difference": -0.07, "mean_absolute_difference_as_percent_of_the_mean_size": 2.4, "mean_absolute_difference_in_changes_between_members_as_percent_of_their_mean_size": 38.9}, "rev-vdW-DF2 against r²SCAN+rVV10": {"on_each_member's_sign": {"agree": 3, "disagree": 0}, "on_each_pair's_order": {"agree": 3, "disagree": 0}, "mean_difference": -0.397, "mean_absolute_difference_as_percent_of_the_mean_size": 13.7, "mean_absolute_difference_in_changes_between_members_as_percent_of_their_mean_size": 111.1}, "RPBE against r²SCAN+rVV10": {"on_each_member's_sign": {"agree": 3, "disagree": 0}, "on_each_pair's_order": {"agree": 3, "disagree": 0}, "mean_difference": -0.753, "mean_absolute_difference_as_percent_of_the_mean_size": 26.0, "mean_absolute_difference_in_changes_between_members_as_percent_of_their_mean_size": 105.6}}}, {"quantity": "the reaction energy, in eV", "methods_and_checks": ["Plane-wave PAW DFT on slabs in the DFT code, with no zero-point terms. A learned potential proposed the structures, r²SCAN+rVV10 converged them, and any other method is a single point on those. This sort of step missed our check against measurements. Against 6 measured barriers to the desorption of H₂ from Si, Ge and diamond, and of HCl and HBr from Ge, with zero-point terms added and the lowest of our mechanisms for each, r²SCAN+rVV10 was off by 0.33 eV on average (15% of their mean size), and too high in 4. On the same structures the error was 0.34 eV (15%) in HSE06-D3(BJ), 0.43 eV (19%) in rev-vdW-DF2, 0.49 eV (21%) in RPBE. Of 8 differences over 0.3 eV between those cases, r²SCAN+rVV10 had the right sign in 8, and was off by 0.63 eV (39%) on average. Most of the references rest on desorption peaks with an assumed prefactor, and are uncertain by about 15%. The largest misses, on diamond, are each for one mechanism. RPBE has no dispersion term, so can put a state that dispersion binds, as it does a large adsorbed molecule, far too high. The methods' agreement is therefore also counted without it."], "members": [{"member": "at facing atoms of two dimer rows (Si–Br and Si–H)", "note": "Its own record lists a doubt.", "r²SCAN+rVV10": 2.82, "HSE06-D3(BJ)": 2.72, "rev-vdW-DF2": 2.35, "RPBE": 1.99}, {"member": "at neighbouring atoms of two dimers in one row (Si–Br and Si–H)", "r²SCAN+rVV10": 2.86, "HSE06-D3(BJ)": 2.78, "rev-vdW-DF2": 2.41, "RPBE": 2.07}, {"member": "at the two atoms of one dimer (Si–Br and Si–H)", "note": "Its own record lists a doubt.", "r²SCAN+rVV10": 3.0, "HSE06-D3(BJ)": 2.97, "rev-vdW-DF2": 2.73, "RPBE": 2.36}], "agreement": {"margin": 0.03, "all methods but RPBE": {"on_each_member's_sign": {"agree": 3, "disagree": 0}, "on_each_pair's_order": {"agree": 3, "disagree": 0}}, "all methods": {"on_each_member's_sign": {"agree": 3, "disagree": 0}, "on_each_pair's_order": {"agree": 3, "disagree": 0}}, "HSE06-D3(BJ) against r²SCAN+rVV10": {"on_each_member's_sign": {"agree": 3, "disagree": 0}, "on_each_pair's_order": {"agree": 3, "disagree": 0}, "mean_difference": -0.07, "mean_absolute_difference_as_percent_of_the_mean_size": 2.4, "mean_absolute_difference_in_changes_between_members_as_percent_of_their_mean_size": 38.9}, "rev-vdW-DF2 against r²SCAN+rVV10": {"on_each_member's_sign": {"agree": 3, "disagree": 0}, "on_each_pair's_order": {"agree": 3, "disagree": 0}, "mean_difference": -0.397, "mean_absolute_difference_as_percent_of_the_mean_size": 13.7, "mean_absolute_difference_in_changes_between_members_as_percent_of_their_mean_size": 111.1}, "RPBE against r²SCAN+rVV10": {"on_each_member's_sign": {"agree": 3, "disagree": 0}, "on_each_pair's_order": {"agree": 3, "disagree": 0}, "mean_difference": -0.753, "mean_absolute_difference_as_percent_of_the_mean_size": 26.0, "mean_absolute_difference_in_changes_between_members_as_percent_of_their_mean_size": 105.6}}}]}